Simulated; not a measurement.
{"formula": "Sr4CuAu3", "space_group": "Pmm2", "property": "relaxed structure and formation energy", "method": {"name": "r²SCAN", "program": "dft", "known_error": "On alloys and other crystals with few anions or none in our tests, it missed measured formation enthalpies by 0.05 eV per atom and volumes by 1.5% on average. Its competing phases and elements may have used any of our builds. Put on one zero, their energies agreed within 0.13 meV per atom in nine of ten, but about one magnetic run in fifty ended in another state."}, "notes": ["A learned potential took the relaxation's first steps, and DFT finished it. No distortion of lower symmetry was looked for, except any that an order of spins or orbitals brings, so the crystal may be unstable against one.", "The values with spin–orbit coupling rest on a further run, with no atom moved. All the others leave it out.", "The hull is built from a list of measured and predicted phases of these elements, in the same method. Most of those were relaxed by a learned potential and then loosely by DFT, which in a few left the potential's cell as it was.", "In our tests the cohesive energies of 22 transition metals missed by 0.4 eV per atom on average, and a compound carries its elements' errors in proportion.", "The states at the Fermi level are averaged over about 0.1 eV.", "A label such as Sr1 counts that element's sites, in the structure's order.", "The formation energy is relative to fcc Sr (ferromagnetic in r²SCAN, unlike the real metal; the moments lower that metal by about 8 meV per Sr atom), fcc Cu and fcc Au.", "Our list of phases has no other structure of this formula, so none was compared."], "structure": {"cell": {"a": 4.375, "b": 4.618, "c": 11.569}, "sites": [["Sr", "1a", 0, 0, 0], ["Sr", "1b", 0, 0.5, 0.2792], ["Sr", "1c", 0.5, 0, 0.4993], ["Sr", "1d", 0.5, 0.5, 0.7777], ["Cu", "1a", 0, 0, 0.6962], ["Au", "1b", 0, 0.5, 0.5767], ["Au", "1c", 0.5, 0, 0.2168], ["Au", "1d", 0.5, 0.5, 0.0604]], "relaxed_in": "r²SCAN", "before_relaxation": {"source": "a calculated one from the Alexandria database", "space_group": "Pmm2", "cell": {"a": 4.449, "b": 4.606, "c": 11.716}, "sites": [["Sr", "1a", 0, 0, 0], ["Sr", "1b", 0, 0.5, 0.2797], ["Sr", "1c", 0.5, 0, 0.5005], ["Sr", "1d", 0.5, 0.5, 0.7783], ["Cu", "1a", 0, 0, 0.7017], ["Au", "1b", 0, 0.5, 0.5754], ["Au", "1c", 0.5, 0, 0.2191], ["Au", "1d", 0.5, 0.5, 0.0588]]}}, "values": {"formation_energy_eV_per_atom": -0.626, "energy_above_hull_meV_per_atom": 16, "cohesive_energy_eV_per_atom": 3.29, "band_gap_eV": 0.0, "states_at_fermi_level_per_eV_per_atom": 0.59, "unenhanced_sommerfeld_coefficient_mJ_per_K2_per_mol_of_atoms": 1.38, "density_g_per_cm3": 7.14, "volume_Å3_per_atom": 29.22, "magnetic_order": "none", "formation_energy_with_spin_orbit_eV_per_atom": -0.629, "band_gap_with_spin_orbit_eV": 0.0, "states_at_fermi_level_with_spin_orbit_per_eV_per_atom": 0.58, "dimensions_of_bonding": 3, "is_polar": true, "nearest_neighbours_Å": {"Cu–Au": 2.69, "Au–Au": 2.93, "Sr–Cu": 3.16, "Sr–Au": 3.19}, "neighbours": {"Sr1": "6 Au (4 at 3.26 and 2 at 3.33 Å), 1 Cu at 3.51 Å and 6 Sr (2 at 3.97 and 4 at 4.09 Å)", "Sr2": "7 Au (4 at 3.26, 2 at 3.35 and 1 at 3.44 Å) and 6 Sr (2 at 3.97 and 4 at 4.07 Å)", "Sr3": "2 Cu at 3.16 Å, 5 Au (1 at 3.27 and 4 at 3.30 Å) and 6 Sr (2 at 3.96 and 4 at 4.07 Å)", "Sr4": "3 Au (2 at 3.19 and 1 at 3.27 Å), 4 Cu at 3.32 Å and 6 Sr (2 at 3.96 and 4 at 4.09 Å)", "Cu": "2 Au at 2.69 Å (118° apart) and 7 Sr (2 at 3.16, 4 at 3.32 and 1 at 3.51 Å)", "Au1": "2 Cu at 2.69 Å (118° apart) and 7 Sr (2 at 3.19, 4 at 3.30 and 1 at 3.44 Å)", "Au2 and Au3": "2 Au at 2.93 Å (104° apart) and 7 Sr at 3.26 to 3.35 Å"}, "lowest_mixture_of_other_formulas": [{"formula": "Sr5Au4", "space_group": "Pnma", "share_of_atoms": 0.75, "formation_energy_eV_per_atom": -0.751, "structure_is_by_analogy": true}, {"formula": "SrCu3", "space_group": "R-3m", "share_of_atoms": 0.167, "formation_energy_eV_per_atom": -0.062, "structure_is_from": "OQMD"}, {"formula": "SrAu", "space_group": "P2_1/m", "share_of_atoms": 0.083, "formation_energy_eV_per_atom": -0.822, "structure_is_from": "the Materials Project"}], "energy_above_that_mixture_meV_per_atom": 16}, "notes_on_the_results": {"notes": ["The relaxed crystal is itself among the listed phases, one from Alexandria.", "No lower state came from starting with parallel or opposed spins."]}, "run_times": {"relaxation_and_ground_state": ["The learned potential PET-MAD, first guess at the structure, which DFT may not use (8 atoms): 12 s on 4 vCPUs (AMD EPYC).", "r²SCAN single point, 13 runs (8 atoms): from 13 s (128 k-points, light settings) to 33 s (128 k-points, spin-polarised, light settings) on 4 vCPUs (AMD EPYC), summing to 6.2 min.", "r²SCAN relaxation, 2 runs (8 atoms): 12 s (168 k-points, 4 steps) and 23 s (384 k-points, 5 steps) on 16 vCPUs (AMD EPYC).", "r²SCAN single point with band energies (8 atoms, 196 k-points, bands at 186 k-points): 15 s on 16 vCPUs (AMD EPYC).", "r²SCAN single point with density of states (8 atoms, 96 k-points, 768-point k-mesh for the density of states): 13 s on 16 vCPUs (AMD EPYC).", "r²SCAN+SOC single point with density of states (8 atoms, 96 k-points, 768-point k-mesh for the density of states): 51 s on 16 vCPUs (AMD EPYC).", "Together these used 56 vCPU-minutes."]}}